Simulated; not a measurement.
{"formula": "Rb2Sc2SnS6", "space_group": "C2/m", "property": "band gap", "method": {"name": "HSE06, without phonons or spin–orbit coupling, but for the values that name the coupling", "program": "dft", "known_error": "In our tests on 150 semiconductors to which it gave 1 to 4 eV, HSE06 missed the measured gap by 0.3 eV on average, and was up to about 1 eV too narrow in ionic ones."}, "notes": ["HSE06's band edges were sought on its k-mesh, at points where the ground state's bands lie at or near their edges, and where its own levels pointed to a narrower gap. So a place that symmetry doesn't fix is usually taken from those bands, and is only rough.", "The change that spin–orbit coupling makes to the gap is from HSE06 made self-consistent with it.", "Coordinates of k are in the reciprocal axes of the conventional cell."], "values": {"band_gap_eV": 2.2, "gap_type": "indirect", "valence_top_at": "Γ", "conduction_bottom_at": "near k = (0.33, 1, −0.2)", "least_direct_gap_eV": 2.65, "least_direct_gap_at": "near k = (0.64, 0, −0.47)", "band_gap_with_spin_orbit_eV": 2.17, "least_direct_gap_with_spin_orbit_eV": 2.65}, "structure": {"cell": {"a": 6.499, "b": 11.272, "c": 8.089, "beta": 105.87}, "sites": [["Rb", "4g", 0, 0.1683, 0], ["Sc", "4h", 0, 0.3327, 0.5], ["Sn", "2c", 0, 0, 0.5], ["S", "4i", 0.2678, 0, 0.3182], ["S", "8j", 0.2282, 0.1646, 0.6829]], "relaxed_in": "r²SCAN+rVV10", "starting_structure": "a calculated one from the Alexandria database"}, "ground_state": {"method": "r²SCAN+rVV10", "program": "dft", "energy_above_hull_meV_per_atom": 13, "band_gap_eV": 1.58, "band_gap_with_spin_orbit_eV": 1.55, "magnetic_order": "none"}, "run_times": {"this_property": ["HSE06 single point with band energies, 2 runs (11 atoms): 9 s (18 k-points, bands at 2 k-points) and 10 s (36 k-points, bands at 8 k-points) on 16 vCPUs (AMD EPYC).", "HSE06+SOC single point with band energies (11 atoms, 18 k-points, bands at 2 k-points): 39 s on 16 vCPUs (AMD EPYC).", "Together these used 15 vCPU-minutes."]}}